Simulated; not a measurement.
{"formula": "Eu3AlVS7", "space_group": "P6_3", "property": "Mössbauer parameters", "of": {"nucleus": "151Eu"}, "method": {"name": "r²SCAN", "program": "dft", "known_error": "In our tests its isomer shifts missed 26 measured ones by 1.3 mm/s on average, of a range of 14."}, "notes": ["The parameters are for atoms at rest. Velocities are for the γ ray of 21.54 keV. The coupling is eQVzz, for the ground level's tabulated quadrupole moment Q of +903 mb (Stone, IAEA, INDC(NDS)-0833, 2021).", "The isomer shift is against EuF₃, from the density at the nucleus by a straight line that is fitted to the measured shifts of 26 sites. It spreads the shifts of Eu(II) about half as widely again as they are measured. For Eu(III) it has held only in oxides and a fluoride. Beside Cl and Br, r²SCAN left that ion partly divalent, and its shift 4 mm/s too low. We haven't compared this nucleus's calculated couplings with measured ones.", "Spin–orbit coupling is left out, which can move the gradients at and beside Eu. In our tests it moved some heavy elements' by next to nothing, and Bi's in Bi₂Se₃ by over half.", "The gradients are those of the magnetic state, whose order, uneven filling of the orbitals or slight distortion can give a site a gradient or an asymmetry that the structure's symmetry forbids.", "In a metal, Eu that is really trivalent or of intermediate valence can come out too nearly divalent, with a shift that is several mm/s too low.", "The remaining notes are on the crystal's structure and ground state.", "r²SCAN can make the volume of a compound of divalent Eu 5% too small.", "r²SCAN can give a metal moments that are too large, or that the real one lacks, and can choose the wrong order."], "caution": "The crystal's structure or ground state is in some doubt; see the notes after the results.", "values": {"sites": {"Eu": {"isomer_shift_mm_per_s": -5.9, "quadrupole_coupling_mm_per_s": null}}}, "structure": {"cell": {"a": 10.054, "c": 6.15}, "sites": [["Eu", "6c", 0.143, 0.3869, 0], ["Al", "2b", "1/3", "2/3", 0.4225], ["V", "2a", 0, 0, 0.3253], ["S", "2b", "1/3", "2/3", 0.7829], ["S", "6c", 0.085, 0.216, 0.5816], ["S", "6c", 0.1001, 0.5856, 0.279]], "relaxed_in": "r²SCAN", "starting_structure": "a guess, made by putting other elements into another crystal's structure, and relaxing or resizing it with learned potentials"}, "ground_state": {"method": "r²SCAN", "program": "dft", "energy_above_hull_meV_per_atom": 3, "magnetic_order": "ferromagnetic"}, "notes_on_the_results": {"notes": ["At Eu the calculation gives a quadrupole coupling eQVzz of +9.94 mm/s, from Vzz = +7.91 at 44° to its shortest bond (to S) and η = 0.82, with Vzz in 10²¹ V/m².", "No quadrupole coupling is given as a value, since the f shell isn't half full, and this calculation can't be relied on for which of its orbitals are filled.", "No hyperfine field is given, since in our tests at Eu and Gd its contact part was 3 to 8 times the whole measured field.", "The remaining notes are on the crystal's structure and ground state.", "The V ions lie on a symmetry axis and, by a rough count from the net moment, may have their d level partly filled. Uniform strains that split it led to no clearly lower state, but no run started from a Jahn–Teller distortion that alternates from ion to ion. So r²SCAN could have missed a gap that needs such a distortion, or an order of the orbitals or charges.", "r²SCAN puts europium's filled 4f states too high, which often closes a gap, and then makes its magnetic order unreliable. In that functional the crystal's electrons nearly fill whole bands, so the real one may well be a semiconductor."]}, "run_times": {"this_property": ["r²SCAN single point with electric field gradients, 2 runs (24 atoms, spin-polarised): 3.5 min (200 k-points) and 4.0 min (539 k-points) on 16 vCPUs."]}}